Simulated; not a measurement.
{"formula": "Cs4V2O3(SO4)4", "space_group": "P-1", "property": "effective masses", "method": {"name": "r²SCAN without spin–orbit coupling or phonons, as the bare bands' conductivity masses, averaged over each edge's carriers at 300 K", "program": "The DFT code and BoltzTraP2 26.3.1"}, "notes": ["A carrier's mass is the harmonic mean over directions.", "The distance to the next band is the least at one k-point, among the states within 0.1 eV of the edge.", "A density-of-states mass gives the effective density of states at 300 K, and can lie under the conductivity mass where a band isn't parabolic.", "Values are capped at 50 mₑ. A heavier mass is only rough, and the interpolation's noise can make it far too light.", "Coordinates of k are in the reciprocal axes of the conventional cell.", "The remaining notes are on the crystal's structure and ground state.", "In our tests on thirteen oxides of pentavalent V, the gap in r²SCAN was from 13% narrower than the measured one to 30% wider, and more often wider."], "caution": "Some of these results are doubtful; see the notes after them.", "structure": {"cell": {"a": 8.214, "b": 11.085, "c": 11.849, "alpha": 79.83, "beta": 88.7, "gamma": 75.69}, "sites": [["Cs", "2i", 0.0321, 0.2789, 0.4126], ["Cs", "2i", 0.2622, 0.2164, 0.8881], ["Cs", "2i", 0.3185, 0.6895, 0.9014], ["Cs", "2i", 0.45, 0.8091, 0.4954], ["V", "2i", 0.1589, 0.9134, 0.1814], ["V", "2i", 0.2215, 0.5883, 0.2875], ["S", "2i", 0.1049, 0.0119, 0.6702], ["S", "2i", 0.1743, 0.4494, 0.1352], ["S", "2i", 0.3628, 0.0574, 0.2143], ["S", "2i", 0.4291, 0.4647, 0.6881], ["O", "2i", 0.0265, 0.4008, 0.142], ["O", "2i", 0.0741, 0.5758, 0.3734], ["O", "2i", 0.0659, 0.9477, 0.3807], ["O", "2i", 0.0708, 0.0302, 0.7997], ["O", "2i", 0.1267, 0.5935, 0.1338], ["O", "2i", 0.1665, 0.9015, 0.0508], ["O", "2i", 0.1804, 0.0923, 0.1711], ["O", "2i", 0.1962, 0.7543, 0.2536], ["O", "2i", 0.1821, 0.8783, 0.6749], ["O", "2i", 0.2135, 0.0937, 0.6257], ["O", "2i", 0.272, 0.4121, 0.25], ["O", "2i", 0.2841, 0.4193, 0.0419], ["O", "2i", 0.3324, 0.5955, 0.6665], ["O", "2i", 0.3453, 0.3769, 0.6519], ["O", "2i", 0.376, 0.0953, 0.3235], ["O", "2i", 0.3889, 0.9125, 0.2302], ["O", "2i", 0.4066, 0.5393, 0.3864], ["O", "2i", 0.4717, 0.099, 0.1266], ["O", "2i", 0.4984, 0.5772, 0.1945]], "relaxed_in": "r²SCAN", "starting_structure": "a calculated one from the Open Quantum Materials Database"}, "values": {"electron_mass_mₑ": "over 50", "electron_masses_by_direction_mₑ": {"at 17° from the normal to the ac plane": "over 50", "at 6° from [101]": "over 50", "at 19° from [11−1]": "over 50"}, "electron_density_of_states_mass_mₑ": 24, "effective_density_of_conduction_states_at_300_K_per_cm3": 2.9e+21, "conduction_bottom_at": "zone-boundary point k = (0, 0.5, 0)", "distance_to_the_next_conduction_band_eV": 0.0, "hole_mass_mₑ": "over 50", "hole_masses_by_direction_mₑ": {"at 2° from [1−10]": "over 50", "at 18° from [110]": "over 50", "at 3° from the normal to the ab plane": "over 50"}, "hole_density_of_states_mass_mₑ": 24, "effective_density_of_valence_states_at_300_K_per_cm3": 2.9e+21, "valence_top_at": "zone-boundary point k = (0, 0, 0.5)", "distance_to_the_next_valence_band_eV": 0.0}, "ground_state": {"method": "r²SCAN", "program": "dft", "energy_above_hull_meV_per_atom": 0, "magnetic_order": "none"}, "notes_on_the_results": {"notes": ["The conduction band comes within 0.02 eV of its bottom at the zone-boundary point k = (0.5, 0.5, 0.5) too.", "Electrons, whose edge lies at the zone-boundary point k = (0, 0.5, 0): 670 mₑ at 17° from the normal to the ac plane, 1400 at 6° from [101] and 5400 at 19° from [11−1], with a harmonic mean of 1200. Their band comes within 0.02 eV of that edge at the zone-boundary point k = (0.5, 0.5, 0.5), where the gap counts as direct. Their density-of-states mass, with all bands and valleys, is 23.8 mₑ. At the edge's own wavevector, the next band lies 0.01 eV higher. Among the states within 0.1 eV of the edge, that vertical distance falls to zero.", "The valence band comes within 0.02 eV of its top at the zone-boundary point k = (0.5, 0.5, 0.5) too.", "Holes, whose edge lies at the zone-boundary point k = (0, 0, 0.5): 100 mₑ at 2° from [1−10], 1000 at 18° from [110] and 1300 at 3° from the normal to the ab plane, with a harmonic mean of 260. Their band comes within 0.02 eV of that edge at the zone-boundary point k = (0.5, 0.5, 0.5), where the gap counts as direct. Their density-of-states mass, with all bands and valleys, is 23.7 mₑ. At the edge's own wavevector, the next band lies 0.03 eV lower. Among the states within 0.1 eV of the edge, that vertical distance falls to zero.", "HSE06 puts the conduction bottom at Γ, so the electrons' masses may differ from these.", "HSE06 puts the valence top at Γ, so the holes' masses may differ from these.", "A check of the slopes at some points suggests that the interpolation makes the electrons about 12% too heavy.", "A check of the slopes at some points suggests that the interpolation makes the holes about 8% too heavy."], "on_the_method": {"known_error": "We have no test on bands as narrow as its electrons' and holes', whose masses depend strongly on the functional, and whose real carriers often hop as small polarons."}}, "run_times": {"this_property": ["r²SCAN single point with band energies, 5 runs (58 atoms, 12 k-points): from 13 s (bands at 2 k-points) to 2.8 min (bands at 320 k-points) on 16 vCPUs (AMD EPYC), summing to 6.4 min.", "BoltzTraP2, band interpolation and Boltzmann transport (58 atoms, 12 bands, 31 irreducible k-points): 3 s on 4 vCPUs (AMD EPYC).", "Together these used 1.7 vCPU-hours."]}}